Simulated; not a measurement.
{"molecule": "VHEt3", "what": "The cross section and rate for the ionisation of triethylhydridovanadium by electrons, with its polarisability, in the gas", "formula": "C6H16V", "ligands": {"Et": "ethyl"}, "about": "Each species is calculated as one molecule in vacuum, in its lowest form found. Molecules are chosen to fill series, and some have never been made.", "series": ["The ions of MHEt3, in the gas", "The ions of VEt3X, in the gas", "The ions of VHX3, in the gas", "The ions of VH₄₋ₙEtₙ, in the gas"], "method": {"structure": "The lowest form found of the neutral, a doublet, from starts that the learned potential OrbMol-v2 proposed. It was relaxed in ωB97X-D3(BJ), in PySCF.", "cross_section": "The binary-encounter-Bethe (BEB) model of Kim and Rudd (Phys. Rev. A 50, 3954), a formula with no fitted constant, on the binding and kinetic energies of Hartree–Fock orbitals from PySCF 2.15.1. Those are in def2-TZVP. The level with the largest share (50%) of the orbital that ωB97X-D3(BJ)'s ion lacks is moved to ωB97M-V's vertical ionisation energy, as is any that lies above that, and the others keep Hartree–Fock's energies, which are often too deep. The rates depend strongly on those levels, so they're rougher than the peak. It's the total over all the ions that a collision gives, but leaves out excitation followed by autoionisation. Orbitals of like energies are listed together. Atoms beyond Ne have that basis uncontracted, and SBKJC core potentials, after Huo and Kim (Chem. Phys. Lett. 319, 576). Ionisation from those cores is left out.", "on_G₀W₀'s_levels": "The same sum, on ωB97X-D3(BJ)'s orbitals in that basis, with their binding energies from PySCF's G₀W₀ (density-fitted, by analytic continuation), and with no level moved. Each estimates a band of the photoelectron spectrum, without spin–orbit coupling, though beyond about 20 eV a real band often breaks up into satellites. Levels that DFT puts deeper than 40 eV only keep DFT's energies, and are marked so. A level's make-up is Löwdin's, in the free atoms' orbitals. Each spin has levels of its own, which only roughly stand for the ion's multiplets.", "dipole_and_polarisability": "ωB97M-V without its VV10 term, in PySCF, with all electrons in x2c-TZVPPall and diffuse functions. The polarisability is the electronic part alone, from the dipole in small static fields."}, "checks_against_measurements": ["On 1 measured peak cross section of a transition metal's compound, BEB on Hartree–Fock's levels is off by 0.30 Å² (2.0%), but that is too few to judge. BEB on G₀W₀'s levels is off by 9.7%.", "The rates, and the cross sections away from the peak, aren't checked.", "On 23 measured first photoelectron bands of transition metals' compounds (mostly closed shells), G₀W₀ is off by a mean of 0.25 eV (2.6%) and at most 0.7 eV, which passes the limit of 5% that was set beforehand. Their deeper levels aren't checked.", "On 16 measured polarisabilities (of hydrides, halides, three metallocenes and OsO4), ωB97M-V is off by a mean of 0.31 Å³ (3.6%), which passes the limit of 6% that was set beforehand, as do its trends. It had no case like this one, so this counts as unchecked."], "vertical_ionisation_energy_eV": {"ωB97M-V": 7.34, "PBE0-D3(BJ)": 7.24, "r²SCAN-D4": 6.96, "B2GP-PLYP-D3(BJ)": 6.89, "CCSD(T)": 7.11}, "Hartree–Fock_orbitals_[binding_eV,kinetic_eV,electrons]": [[9.5, 41.3, 1], [10.2, 41.4, 1], [10.2, 46.5, 1], [10.6, 43.4, 1], [10.8, 32.8, 1], [11.3, 29.4, 1], [11.6, 23.6, 1], [11.7, 77.8, 1], [13.0, 76.5, 1, "moved to the ionisation energy"], [13.2, 27.6, 1], [13.2, 34.3, 1], [13.6, 29.6, 5], [13.9, 36.9, 1], [14.3, 32.5, 3], [14.9, 57.1, 1], [15.4, 27.7, 3], [15.7, 25.9, 2], [15.8, 35.5, 1], [16.0, 25.2, 2], [16.5, 24.1, 2], [16.8, 26.0, 1], [16.9, 23.1, 1], [22.3, 33.9, 4], [22.8, 34.2, 2], [27.4, 34.9, 5], [27.9, 34.5, 1], [53.8, 74.5, 2], [55.2, 74.9, 1], [58.3, 75.2, 2], [59.2, 75.2, 1], [87.4, 41.2, 1], [91.0, 41.3, 1], [305.2, 435.9, 12]], "BEB_cross_section_Å²": {"8 eV": 0.0467, "10 eV": 0.226, "12 eV": 0.874, "15 eV": 2.68, "20 eV": 7.28, "30 eV": 14.0, "50 eV": 19.6, "70 eV": 20.8, "100 eV": 20.4, "200 eV": 16.2, "500 eV": 9.58, "1000 eV": 5.82}, "its_peak": {"eV": 75, "Å²": 20.9}, "BEB_rate_coefficient_for_Maxwellian_electrons_m³_per_s": {"kT = 2 eV": {"value": 5.4e-16, "with_the_methods'_highest_and_lowest_ionisation_energies": [5.4e-16, 6.2e-16]}, "kT = 3 eV": {"value": 4.1e-15, "with_the_methods'_highest_and_lowest_ionisation_energies": [4.1e-15, 4.3e-15]}, "kT = 5 eV": {"value": 2.6e-14, "with_the_methods'_highest_and_lowest_ionisation_energies": [2.6e-14, 2.7e-14]}, "kT = 10 eV": {"value": 1.4e-13, "with_the_methods'_highest_and_lowest_ionisation_energies": [1.4e-13, 1.4e-13]}}, "on_G₀W₀'s_levels": {"G₀W₀_levels_[binding_eV,kinetic_eV,electrons,make-up]": [[7.8, 120.7, 1, "87% V 3d"], [9.1, 49.0, 2, "60% C 2p, 22% V 3d"], [9.2, 58.4, 1, "51% C 2p, 34% V 3d"], [9.4, 41.9, 1, "61% C 2p"], [9.4, 47.4, 1, "59% C 2p, 20% V 3d"], [9.5, 67.7, 1, "44% V 3d, 42% C 2p"], [10.4, 26.6, 1, "62% H 1s"], [10.4, 32.3, 1, "60% H 1s, 23% V 3d"], [12.6, 28.7, 6, "51% C 2p, 46% H 1s"], [12.9, 33.2, 4, "75% C 2p, 21% H 1s"], [13.2, 33.0, 2, "73% C 2p"], [14.4, 27.4, 5, "65% C 2p, 29% H 1s"], [14.6, 25.5, 1, "66% C 2p, 28% H 1s"], [14.9, 25.3, 2, "64% C 2p, 31% H 1s"], [15.4, 23.9, 4, "64% C 2p, 30% H 1s"], [19.9, 34.8, 6, "38% C 2s, 36% H 1s"], [23.8, 35.7, 6, "61% C 2s, 30% H 1s"], [47.4, 73.8, 2, "98% V 3p", "DFT's"], [49.0, 74.3, 4, "98% V 3p", "DFT's"], [76.1, 40.8, 2, "95% V 3s", "DFT's"], [279.2, 435.5, 12, "99% C 1s", "DFT's"]], "BEB_cross_section_Å²": {"8 eV": 0.00692, "10 eV": 0.332, "12 eV": 1.34, "15 eV": 3.88, "20 eV": 9.34, "30 eV": 17.0, "50 eV": 22.8, "70 eV": 23.9, "100 eV": 23.1, "200 eV": 18.3, "500 eV": 10.7, "1000 eV": 6.47}, "its_peak": {"eV": 72, "Å²": 23.9}, "BEB_rate_coefficient_for_Maxwellian_electrons_m³_per_s": {"kT = 2 eV": 7.5e-16, "kT = 3 eV": 5.6e-15, "kT = 5 eV": 3.4e-14, "kT = 10 eV": 1.7e-13}, "agreement": "Its first level, at 7.83 eV, is 7% above ωB97M-V's vertical ionisation energy. Its peak is 15% above that on Hartree–Fock's levels, and its rate at kT = 3 eV is 36% above theirs."}, "in_ωB97M-V": {"dipole_moment_D": 1.25, "mean_polarisability_Å³": 18.4}, "atoms_in_ωB97X-D3(BJ)_Å": "V 0.000 0.000 0.000; H -1.136 0.284 1.185; C -1.620 -1.436 -2.061; C -0.500 -1.642 -1.039; H -1.335 -0.697 -2.828; H -2.543 -1.070 -1.581; H -1.882 -2.368 -2.592; H -0.759 -2.424 -0.298; H 0.447 -1.960 -1.520; C 1.150 1.426 -2.406; C 0.231 1.565 -1.197; H 2.207 1.431 -2.094; H 0.973 0.481 -2.945; H 1.018 2.245 -3.134; H 0.429 2.476 -0.606; H -0.845 1.596 -1.494; C 2.318 1.127 1.494; C 1.857 -0.082 0.688; H 3.177 0.898 2.148; H 2.620 1.948 0.824; H 1.513 1.512 2.144; H 1.637 -0.958 1.346; H 2.590 -0.413 -0.067", "run_times": ["ωB97X-D3(BJ) relaxations of a neutral species, with its vibrations, and its single points in four functionals and with spin–orbit coupling, and its ions at that structure, its Hartree–Fock orbitals and its dipole in small fields, in PySCF (23 atoms): 2,010 s on 8 vCPUs (AMD EPYC).", "ωB97X-D3(BJ) single points of a neutral and its cation, with the neutral's Hartree–Fock orbitals and G0W0 levels, in PySCF (23 atoms): 446 s on 8 vCPUs (AMD EPYC)."]}